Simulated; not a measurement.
{"formula": "GdIr2Si2", "space_group": "P4/nmm", "property": "plasma frequency and Fermi velocity", "method": {"name": "r²SCAN", "program": "The DFT code and BoltzTraP2 26.3.1", "known_error": "In our tests on 28 metals, its plasma frequencies missed the measured ones by 13% in the median and were mostly too high, most of all in the magnets Fe and FeSn, at 1.7 and 2.6 times the measured."}, "notes": ["BoltzTraP2 interpolated the bands from 126 irreducible k-points. The sums over the Fermi surface are at 300 K, without spin–orbit coupling. The plasma frequency is Drude's, unscreened. All electrons are taken to have one mean free path λ, which isn't calculated. Correlations that make electrons heavier are left out.", "These are the figures of the magnetic order that is given, and can change much with that order.", "The remaining notes are on the crystal's structure and ground state.", "r²SCAN can choose the wrong magnetic order in a metal."], "caution": "The crystal's structure or ground state is in some doubt; see the notes after the results.", "structure": {"origin_choice": 2, "cell": {"a": 4.126, "c": 9.828}, "sites": [["Gd", "2c", 0.25, 0.25, 0.2547], ["Ir", "2a", 0.75, 0.25, 0], ["Ir", "2c", 0.25, 0.25, 0.6281], ["Si", "2b", 0.75, 0.25, 0.5], ["Si", "2c", 0.25, 0.25, 0.87]], "relaxed_in": "r²SCAN", "starting_structure": "a calculated one from the Open Quantum Materials Database"}, "values": {"plasma_frequency_eV": 3.83, "rms_fermi_velocity_1e5_m_per_s": 4.83, "resistivity_times_mean_free_path_1e-16_ohm_m2": 17.5, "lowest_plasma_frequency_eV": 2.11, "highest_plasma_frequency_eV": 4.45, "resistivity_times_mean_free_path_along_best_axis_1e-16_ohm_m2": 13.5, "resistivity_times_mean_free_path_along_worst_axis_1e-16_ohm_m2": 43.3}, "ground_state": {"method": "r²SCAN", "program": "dft", "energy_above_hull_meV_per_atom": 32, "magnetic_order": "antiferromagnetic"}, "notes_on_the_results": {"notes": ["The plasma frequency is 4.45 eV in the ab plane and 2.11 along c, with a root mean square of 3.83. On their own k-mesh, these sums have 0.40 states per eV and atom at the Fermi level.", "The resistivity times λ is 13.5 × 10⁻¹⁶ Ω m² in the ab plane and 43.3 along c, with a harmonic mean of 17.5.", "The remaining notes are on the crystal's structure and ground state.", "The crystal lies 32 meV per atom above another structure of this formula, one from the Materials Project in space group I4/mmm."]}, "run_times": {"this_property": ["r²SCAN single point with band energies, 3 runs (10 atoms, 576 k-points, spin-polarised): from 21 s (bands at 56 k-points) to 52 s (bands at 320 k-points) on 16 vCPUs (AMD EPYC), summing to 1.7 min.", "BoltzTraP2, band interpolation and Boltzmann transport, 2 runs (10 atoms, 14 bands): 5 s (126 irreducible k-points) and 6 s (56 irreducible k-points) on 4 vCPUs (AMD EPYC).", "Together these used 28 vCPU-minutes."]}}